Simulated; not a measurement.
{"formula": "Ni2SiO4", "space_group": "Fd-3m", "property": "the elastic constants, and the bulk, shear and Young's moduli", "method": {"name": "small strains, starting from the crystal as relaxed in vdW-DF3-opt2", "program": "VASP 6.6.1", "run_in": "vdW-DF3-opt2", "as_run": ["VASP strained the relaxed crystal, in vdW-DF3-opt2."], "in_general": "The cell is strained slightly along each independent direction, its atoms are relaxed, and the elastic constants are read from the stresses, in the ground state's own method and magnetic order. The moduli are Hill's means for a dense polycrystal at 0 K. They say how a perfect crystal gives at first, and nothing of when it yields or breaks. Our DFT code, VASP or ABINIT gives the forces and stresses, and our own scripts fit the constants to them. Outside our DFT code they also relax the atoms, and they correct VASP's stress for its cutoff."}, "notes": ["VASP strained the relaxed crystal, in vdW-DF3-opt2."], "values": {"bulk_modulus_in_GPa": 213, "shear_modulus_in_GPa": 91, "Young's_modulus_in_GPa": 238}, "structure": {"origin_choice": 2, "cell": {"a": 8.066}, "sites": [["Ni", "16c", 0, 0, 0], ["Si", "8b", 0.375, 0.375, 0.375], ["O", "32e", 0.2556, 0.2556, 0.2556]], "relaxed_in": "vdW-DF3-opt2", "starting_structure": "a measured one from the Crystallography Open Database"}, "notes_on_the_results": {"notes": ["Elastic constants in GPa (atoms relaxed under strains of about 1%, averaged over magnetic domains): C₁₁ = 345, C₁₂ = 147, C₄₄ = 85.2.", "A polycrystal, by Hill's mean: bulk modulus 213 GPa, shear modulus 90.6 GPa, Young's modulus 238 GPa, Poisson's ratio 0.31."]}, "run_times": {"this_calculation": ["The learned potential PET-OMat, finite-difference Hessian to precondition DFT's relaxation, 5 runs (28 atoms): 17 to 20 s each on 4 vCPUs (AMD EPYC), summing to 92 s.", "VASP, vdW-DF3-opt2 relaxation in a fixed cell for the elastic constants, 5 runs (28 atoms, 72 k-points, spin-polarised): from 6.0 min (2 steps) to 14 min (3 steps) on 32 vCPUs (AMD EPYC), summing to 48 min.", "Together these used 26 vCPU-hours."]}}